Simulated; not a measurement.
{"property": "adsorption energy", "adsorbate": "B2H6", "adsorbate_name": "diborane", "adsorbate_formula": "H6B2", "surface": "W(110), with half a layer of O in threefold hollows (2×1)", "series": ["Adsorption of B2H6 on metals with adsorbed O, changing the metal, with its usual cover of O"], "definition": "The energy of the slab with one adsorbate, less those of the relaxed clean slab and the free adsorbate, so that a negative one means binding. It has no zero-point, thermal or spin–orbit term.", "method": "Plane-wave PAW DFT, with a dipole correction and Gaussian smearing of 0.2 eV, extrapolated to none. r²SCAN+rVV10 relaxed the slabs at a cutoff of 570 eV with a Γ-centred 3×3 mesh. rev-vdW-DF2, vdW-DF2 and RPBE each relaxed the lowest structure and its references again, with no search of its own (so a looser form may be lower in it) and with the slab scaled to its own lattice, at 510 eV (570 for vdW-DF2). The free adsorbate is in a box, at Γ with 0.01 eV of smearing. The DFT code's cutoffs are the middle of a smooth edge, and its single points have its search for lower electronic states. The slab's runs have no spin.", "slab": "The slab was cut from the bulk crystal, with 4 atomic layers. The lowest 2 are held at the bulk's places. Its cell has 64 W and 8 O, and one adsorbate on one side, which is 0.88 per nm².", "search": "The learned potential PET-MAD with D3 and another learned potential proposed poses from 240 starts and 48 further moves. DFT took a few steps in 13 trials, and went on to relax 6. The search was for the whole molecule, and didn't look for its reactions, whose products may lie much lower. Starts were put in contact, so a barrier may lie between the gas and a structure here.", "known_errors": "This sort of face wasn't checked against measurements. On others r²SCAN+rVV10 mostly bound small adsorbates too strongly, with mean errors of 23% for atoms, radicals and CO on bare metals, 31% for other molecules there and 41% on bare conducting compounds. Against the RPA on its own structures, on Cu, Ru, Mo and TiN, r²SCAN+rVV10 bound molecules more strongly by 0.42 eV on average (44%, in 38 cases), and atoms and radicals by 0.45 eV (12%, in 17). rev-vdW-DF2 did so by 21% and 13%. In 70 random cases, two searches that were at least as thorough as this one differed by over 0.05 eV in five (by up to 1.2 eV, or about 50%), and in a sixth only one of them found a minimum with the molecule whole. So a lower structure is missed in a few per cent or more. In 25 cases, 1.3 to 2 times the area moved the energy by 0.02 eV on average (1%), and 0.19 at most. On ten metallic faces two more held layers moved CO's and O's energies by 0.06 eV on average (2%), and by 0.13 at most.", "adsorption_energy_eV": {"r²SCAN+rVV10": -0.4, "rev-vdW-DF2": -0.33, "vdW-DF2": -0.29, "RPBE": -0.03}, "agreement": "The 4 functionals agree on the sign. They span 0.37 eV, or 92% of r²SCAN+rVV10's value.", "lower_product_from_another_start": {"about": "So in r²SCAN+rVV10 the whole adsorbate is at best metastable. The barrier to this wasn't calculated and may be high, and other products may lie lower.", "binding": "1 of its H is bonded to 2 W of the surface; 1 of its B is bonded to 3 W of the surface; 2 of its H are each bonded to 1 W of the surface; 1 of its B is bonded to 1 W of the surface. It has rearranged. Within the adsorbate 1 B–H bond opened.", "energy_from_the_same_zero_eV": {"r²SCAN+rVV10": -1.43, "rev-vdW-DF2": null, "vdW-DF2": null, "RPBE": -0.34}, "why_null": {"rev-vdW-DF2": "It didn't keep this form in that functional. It is split into B2H5 (bonded to the surface's W) and H (bonded to the surface's W). Within the adsorbate 2 B–H bonds opened.", "vdW-DF2": "It didn't keep this form in that functional. It is split into B2H5 (bonded to the surface's W) and H (bonded to the surface's W). Within the adsorbate 2 B–H bonds opened."}}, "in_r²SCAN+rVV10": {"geometry": {"about": "A bond here is a distance within 0.4 Å of the sum of two covalent radii, or 0.3 Å with H.", "binding": "1 of its H is bonded to 1 W of the surface.", "bonds_to_the_surface": {"adsorbate H (which had bonds to 1 B) to surface W (which had 1 O among its neighbours)": {"ang": [2.12], "bond_index_ICOBI": [0.08]}}, "height_of_its_lowest_B_over_the_outermost_O_ang": 1.94, "its_most_changed_bonds_free_and_adsorbed_ang": {"B–H": [[1.188, 1.228], [1.313, 1.326], [1.313, 1.302], [1.313, 1.322]]}, "largest_move_in_the_slab_but_for_H_ang": {"O": 0.07}, "shortest_distance_to_its_periodic_images_ang": 7.64}, "parts_of_the_energy_eV": {"straining_the_slab": 0.06, "straining_the_adsorbate": 0.05, "joining_the_two_in_those_shapes": -0.51}, "rVV10's_term_within_the_whole_eV": -0.27, "bader_charges_e": {"net_on_the_adsorbate's_atoms": 0.03, "at_its_closest_bonds_before_and_after": {"adsorbate H (which had bonds to 1 B)": [-0.61, -0.62], "surface W (which had 1 O among its neighbours)": [0.39, 0.43]}}, "dipole_of_the_free_adsorbate_debye": 0.0, "work_function_clean_and_covered_eV": [5.13, 4.69], "d_band_centre_of_the_clean_site_from_the_fermi_level_eV": {"W": -0.18}, "structure": {"about": "In Å, from the slab's nearest atom, with z along the outward normal.", "cell_ang": [[10.951, 0.0, 0.0], [-3.65, 10.325, 0.0], [0.0, 0.0, 29.0]], "adsorbate": ["B -0.17 -0.19 3.08", "H -0.07 0.85 3.63", "H 0.96 -0.83 3.04", "H -0.73 -0.21 1.98", "B 0.28 -1.73 3.74", "H 0.10 -2.70 3.07", "H -0.85 -1.04 3.81", "H 0.75 -1.78 4.83"], "nearest_atoms_of_the_slab": ["W 0.00 0.00 0.00", "O 2.37 -1.74 1.15", "O 1.52 0.87 1.15", "W -2.63 -0.09 -0.02", "O -3.09 -1.74 1.14", "W 0.93 -2.57 -0.06", "W -1.69 -2.67 -0.01", "O -2.19 -4.32 1.14", "W -0.89 2.61 -0.07", "O -4.02 0.84 1.14", "O 0.55 3.42 1.14", "W 2.88 -0.09 -0.01"]}}, "as_the_other_functionals_relaxed_it": {"rev-vdW-DF2": {"lattice_longer_by_percent": 0.3, "bond_from_its_H_to_W_ang": 2.15}, "vdW-DF2": {"lattice_longer_by_percent": 2.7, "binding": "No atom of it is within bonding distance of the surface, and it has no ordinary hydrogen bond.", "distance_from_its_H_to_W_ang": 3.32}, "RPBE": {"lattice_longer_by_percent": 1.1, "binding": "No atom of it is within bonding distance of the surface, and it has no ordinary hydrogen bond.", "distance_from_its_H_to_O_ang": 3.21}}, "orbital_levels_from_the_vacuum_eV": {"about": "An empty level within 1.2 eV of the vacuum is left out.", "r²SCAN+rVV10": {"free_adsorbate": {"highest_filled": -8.14, "lowest_empty": -1.6}}}, "runs_below": "They are those on the slab with its adsorbate, and any that ran out of memory. The references' had like inputs, and are left out with their warnings. The first steps were stopped after six on purpose, which the DFT code can call a failure.", "run_times": ["relaxations with a learned potential, and not DFT (80 atoms): 11 s on one shared H100.", "search for poses with the learned potential PET-MAD-S 1.6.0 and D3 (80 atoms): 853 s on 16 vCPUs (AMD EPYC).", "r²SCAN+rVV10 first steps from several poses in the DFT code, 4 runs (80 atoms): 1,102 to 3,142 s each on 8 vCPUs (AMD EPYC).", "r²SCAN+rVV10 relaxation, 5 runs (80 atoms): 415 to 1,859 s each on 8 vCPUs (AMD EPYC, Intel Xeon).", "r²SCAN+rVV10 single point, 3 runs (80 atoms): 281 to 428 s each on 16 vCPUs (AMD EPYC, Intel Xeon).", "run in the DFT code that needed more memory: 581 s on 8 vCPUs (Intel Xeon).", "rev-vdW-DF2 relaxation, 2 runs (80 atoms): 339 to 608 s each on 8 vCPUs (AMD EPYC).", "rev-vdW-DF2 single point, 2 runs (80 atoms): 56 to 72 s each on 16 vCPUs (AMD EPYC).", "vdW-DF2 relaxation, 2 runs (80 atoms): 704 to 1,478 s each on 8 vCPUs (AMD EPYC).", "vdW-DF2 single point, 2 runs (80 atoms): 85 to 154 s each on 16 vCPUs (AMD EPYC, Intel Xeon).", "RPBE relaxation, 2 runs (80 atoms): 476 to 1,395 s each on 8 vCPUs (AMD EPYC).", "RPBE single point, 2 runs (80 atoms): 54 to 86 s each on 16 vCPUs (AMD EPYC, Intel Xeon)."]}